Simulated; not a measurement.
{"formula": "K2B2Se3O10", "space_group": "Pnma", "property": "spin–orbit splittings at the band edges", "method": {"name": "r²SCAN with spin–orbit coupling", "program": "dft", "known_error": "In our tests on 11 semiconductors with no atom heavier than tellurium, r²SCAN's split-off energies were typically 5% under the measured ones (in Carrier and Wei, arXiv:cond-mat/0403409), while its gaps are usually too narrow, and its spin splittings have had only one test against measurement (Sakano et al., arXiv:1205.3005)."}, "notes": ["The bands, and so the gap, were made self-consistent with spin–orbit coupling, with no atom moved.", "The crystal has an inversion, which with time reversal keeps every level twofold, so no band's spins are split.", "Coordinates of k are in the reciprocal axes of the conventional cell.", "The remaining notes are on the crystal's structure and ground state.", "The gap in r²SCAN is typically 20 to 30% too narrow, by our tests."], "structure": {"cell": {"a": 14.445, "b": 15.657, "c": 4.702}, "sites": [["K", "8d", 0.1365, 0.0514, 0.2384], ["B", "8d", 0.012, 0.6678, 0.2759], ["Se", "4c", 0.1637, 0.25, 0.7467], ["Se", "8d", 0.1153, 0.6385, 0.7767], ["O", "4c", 0.1821, 0.25, 0.4031], ["O", "4c", 0.4469, 0.25, 0.7527], ["O", "8d", 0.0155, 0.6293, 0.5657], ["O", "8d", 0.0609, 0.6047, 0.0898], ["O", "8d", 0.0879, 0.164, 0.8064], ["O", "8d", 0.1748, 0.5518, 0.7061]], "relaxed_in": "r²SCAN", "starting_structure": "a calculated one from the Materials Project"}, "values": {"r²SCAN_gap_without_the_coupling_eV": 4.62, "r²SCAN_gap_with_the_coupling_eV": 4.61, "valence_top_at": "zone-boundary point k = (0, 0, 0.5)", "conduction_bottom_at": "zone-boundary point k = (0, 0.5, 0.5)", "valence_spin_splitting_meV": 0, "valence_spin_splitting_coefficient_α_eV_Å": 0, "conduction_spin_splitting_meV": 0, "conduction_spin_splitting_coefficient_α_eV_Å": 0}, "ground_state": {"method": "r²SCAN", "program": "dft", "energy_above_hull_meV_per_atom": 0, "magnetic_order": "none"}, "notes_on_the_results": {"notes": ["Without the coupling, neither edge is a threefold level that lies clear of the other bands, so no split-off energy is given."]}, "run_times": {"this_property": ["r²SCAN+SOC single point with band energies (68 atoms, 12 k-points, with a search for the band edges over many further k-points): 3.4 min on 16 vCPUs (Intel Xeon)."]}}